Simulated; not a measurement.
{"formula": "BaLa2In2Se7", "space_group": "Pbam", "property": "relaxed structure and ground state", "method": {"name": "optB86b-vdW", "program": "VASP 6.6.1", "in_general": "The crystal is relaxed with density functional theory in VASP, a plane-wave PAW code, using optB86b-vdW, a nonlocal van der Waals functional, with spin. DFT starts from a learned potential's guess (PET-MAD or PET-OMat) where that lies near the starting structure, and from the starting structure too where the guess goes far. A few collinear magnetic orders are tried wherever a moment survives, and the relaxation keeps the starting symmetry unless such an order lowers it. All this is at 0 K, for perfectly ordered crystals, without zero-point energy, spin–orbit coupling or a Hubbard U. VASP gives the energies, forces and stresses, and our own optimiser moves the atoms and the cell, with the stress corrected for the finite cutoff."}, "values": {"volume_Å3_per_atom": 27.45, "density_g_per_cm3": 6.04, "formation_energy_eV_per_atom": -1.492, "band_gap_eV": 0.65, "least_direct_gap_eV": 0.65, "magnetic_order": "none"}, "structure": {"cell": {"a": 12.119, "b": 12.923, "c": 4.206}, "sites": [["Ba", "2a", 0, 0, 0], ["La", "4g", 0.1189, 0.3568, 0], ["In", "4h", 0.2135, 0.6214, 0.5], ["Se", "2d", 0, 0.5, 0.5], ["Se", "4g", 0.1399, 0.7206, 0], ["Se", "4h", 0.0773, 0.1943, 0.5], ["Se", "4h", 0.2097, 0.9331, 0.5]], "relaxed_in": "optB86b-vdW", "starting_structure": "a calculated one from the Open Quantum Materials Database", "before_relaxation": {"space_group": "Pbam", "cell": {"a": 12.231, "b": 13.044, "c": 4.237}, "sites": [["Ba", "2a", 0, 0, 0], ["La", "4g", 0.117, 0.3579, 0], ["In", "4h", 0.215, 0.6214, 0.5], ["Se", "2d", 0, 0.5, 0.5], ["Se", "4g", 0.1415, 0.7184, 0], ["Se", "4h", 0.0779, 0.1959, 0.5], ["Se", "4h", 0.2113, 0.9338, 0.5]]}}, "notes_on_the_results": {"notes": ["Relaxed BaLa₂In₂Se₇: space group Pbam, 24 atoms in the primitive cell, 27.45 Å³ per atom, 6.04 g/cm³", "Neighbours: Ba has 10 Se (8 at 3.41 and 2 at 3.99 Å). La has 8 Se at 3.01 to 3.41 Å. In has 5 Se at 2.61 to 3.03 Å. Se1 has 2 In at 3.03 Å and 4 La at 3.15 Å. Se2 has 2 In at 2.62 Å (107° apart), 2 La at 3.29 and 3.41 Å and 1 Ba at 3.99 Å. Se3 and Se4 have 1 In at 2.61 to 2.70 Å, 2 La at 3.01 to 3.12 Å and 2 Ba at 3.41 Å.", "Formation energy: −1.492 eV per atom, from bcc Ba (space group Im-3m), double hcp La (space group P6_3/mmc), tetragonal In (space group I4/mmm) and trigonal Se (space group P3_121).", "Magnetism: no moments survive from a start with parallel spins.", "Band gap (optB86b-vdW): 0.65 eV, direct, at Γ."]}, "run_times": {"this_calculation": ["The learned potential PET-MAD, first guess at the structure, which DFT may not use (24 atoms): 11 s on 4 vCPUs (AMD EPYC).", "VASP, optB86b-vdW single point, 2 runs (24 atoms): 2.0 min (6 k-points, spin-polarised, light settings) and 5.5 min (32 k-points) on 32 vCPUs (AMD EPYC).", "The learned potential PET-OMat, finite-difference Hessian to precondition DFT's relaxation (24 atoms): 10 s on 4 vCPUs (AMD EPYC).", "VASP, optB86b-vdW relaxation (24 atoms, 20 k-points, 4 steps): 13 min on 32 vCPUs (AMD EPYC).", "VASP, optB86b-vdW single point with band energies (24 atoms, 32 k-points, bands at 74 k-points): 21 min on 32 vCPUs (AMD EPYC).", "Together these used 22 vCPU-hours."]}}